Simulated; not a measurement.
{"formula": "Sr2PtIn2", "space_group": "C2/m", "property": "Bader charges", "method": {"name": "r²SCAN, with Bader's analysis of the density", "program": "our DFT code", "known_error": "In our tests on over 100 crystals, our DFT code's and VASP's mean charges of an element differed by 0.01 e in the median, and by about 0.3 e at most, in perchlorates, where our DFT code's match a calculation with all the electrons."}, "notes": ["Sites are numbered by element in the order of the structure's list, and are given only where an element's atoms differ by 0.05 e or more.", "A Bader charge is not an oxidation state: in a salt it's usually smaller, and in an alloy it also counts how the atoms share the space.", "Our own script averages the atoms' charges, and gives any maximum of the density on a bond between two like atoms of a non-metal or metalloid to those atoms.", "Electrons between the atoms, as in an electride, count as an atom's unless the density has a maximum there.", "The values leave out spin–orbit coupling."], "structure": {"cell": {"a": 11.931, "b": 4.449, "c": 12.098, "beta": 113.84}, "sites": [["Sr", "4i", 0.0092, 0, 0.1649], ["Sr", "4i", 0.1927, 0, 0.6228], ["Pt", "4i", 0.3057, 0, 0.1762], ["In", "4i", 0.3161, 0, 0.9444], ["In", "4i", 0.4778, 0, 0.6152]], "relaxed_in": "r²SCAN", "starting_structure": "a calculated one from the Alexandria database"}, "values": {"mean_charges_e": {"Sr": 1.34, "Pt": -1.62, "In": -0.53}, "charges_of_unlike_sites_e": {"In1": -0.06, "In2": -1.0}, "mean_basin_volumes_Å3": {"Sr": 21.6, "Pt": 33.1, "In": 35.3}}, "ground_state": {"method": "r²SCAN", "program": "our DFT code", "energy_above_hull_meV_per_atom": 35, "magnetic_order": "none"}, "run_times": {"this_property": ["Our DFT code, r²SCAN single point with Bader charges (10 atoms, 400 k-points): 22 s on 16 vCPUs (AMD EPYC)."]}}